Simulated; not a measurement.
{"material": "amorphous SiO₂/largely crystalline HfO₂ with an oxide layer of 75% Tm and 25% In", "family": "dipole layers between amorphous silica and largely crystalline hafnia", "design": {"dopant": "Tm", "codopant": "In", "share": 25}, "added_cations_1e14_per_cm2": {"In": 1.81, "Tm": 5.44}, "method": "Learned potentials made this structure. NEP89 quenched the two films, and PET-MAD relaxed them, and then, with every mass set to 25 u, melted the middle of the stack at 5000 K, held it at 3200 K for 4.5 ps, cooled it to 1400 K in 9 ps and then to 100 K, and relaxed it. r²SCAN in our DFT code at 500 eV (PAW, Γ point, dipole correction) then relaxed it for up to 12 steps, towards 0.12 eV/Å. Atoms tagged 0 stayed where the potentials put them, and those tagged 2 moved as one body. The undoped stacks' and crystalline oxides' values were calculated beforehand in our DFT code, with the same PAW files. A threshold shift is the vacuum step of a blank, which is the same stack with a layer of HfO₂, less this stack's. The learned potential is poor for open 4f shells, so it melted Lu in place of Tm, and only the DFT relaxation tells the two apart. There Tm is trivalent, with its 4f electrons held in the core, so their levels are left out of the gap.", "check_against_measurements": "This method missed its check: for six elements, differences between mean shifts were 0.32 V off, where 0.25 was allowed and predicting no change gives 0.44. That supports a large change's direction, and not its size. The other quantities are unchecked. No measured shift was compared for In. No measured shift was compared for Tm.", "limits": "There is no silicon channel, gate metal or fixed charge, and the layer was put at the interface by hand. The potentials have no explicit long-range electrostatics. PET-MAD's energies favour large dipoles more than r²SCAN's do, so it probably exaggerates differences between layers. The slab's free faces can set its gap. The melt's height is fixed by an assumed volume for each oxide, which the added thickness mostly repeats.", "note": "This is one small glass. Its step scatters from glass to glass by 0.6 to 1.2 V, depending on the layer, so only the mean of many is a prediction. A state's shares are as our DFT code divides it among the atoms, and another division would give other shares.", "caution": "Some of these results are doubtful; see the notes after them.", "zero_of_the_shifts": "The blank only adds HfO₂ to HfO₂, which should shift nothing, yet its vacuum step lies 0.26 ± 0.05 V from that of the stack with no layer, for an unknown cause. So the zero of these shifts is unsure by about that much, and those from the blank were mostly more negative than the measured ones. This layer's mean shift is negative from the blank and positive from the stack with no layer, so the calculation doesn't show which way it moves a threshold.", "threshold_shift_of_all_cells_V": {"mean": -0.171, "standard_error": 0.075, "cells": 128, "mean_from_the_stack_with_no_layer": 0.094}, "r2SCAN": {"vacuum_step_hafnia_less_silica_eV": -1.456, "slab_gap_eV": 3.815, "highest_filled_state_shares": {"Si": 0.01, "O": 0.96, "Hf": 0.03, "In": 0.0, "Tm": 0.0}, "lowest_empty_state_shares": {"Si": 0.0, "O": 0.5, "Hf": 0.29, "In": 0.2, "Tm": 0.01}, "threshold_shift_V": -0.024, "largest_force_left_eV_per_angstrom": 0.11, "dopants": {"In": {"effective_coordination_number": 4.75, "oxygen_bond_angstrom": 2.127, "share_of_its_oxygens_on_Si": 0.1, "share_of_its_oxygens_on_Hf": 0.9}, "Tm": {"effective_coordination_number": 5.2, "oxygen_bond_angstrom": 2.197, "share_of_its_oxygens_on_Si": 0.59, "share_of_its_oxygens_on_Hf": 0.41}}, "Si_O_Si_bridges": 41, "oxygens_on_one_Si": 14, "O_O_bonds": 0}, "structure_from_the_learned_potentials": {"cell_angstrom": [10.5, 10.5, 29.0], "elements": "Si O Si O O O O O O Si O O Si O O O Si O O O Si O O O Si O O O O O Si O Si Si Si Si Si Si O O O O O Si Si O O O Si O O Si O Si Si O O Si O Si O O O O Si O O O O O Si O O Hf O O O O O O O O Hf Hf O Hf O O Hf O O O O O O O O O Hf Hf Hf Hf Hf Hf Hf O Hf O O O O O Hf Hf Hf Hf O O O Hf O O O Hf O O O Hf O O O O O Hf Hf O O O O Hf O Hf O O O In O O O O O Tm Tm O O O Tm Tm In O Tm O Tm O", "tags": "00101001100001000111111100000101000011100011011011010110011001000110111021122122111211212121211222121211122111121121221122221122221212211212122111111111111111111111", "positions_angstrom": [[4.132, 8.754, 5.872], [2.688, 8.373, 5.171], [9.271, 6.693, 16.03], [7.721, 10.191, 6.234], [8.433, 8.289, 12.307], [3.812, 10.216, 6.48], [1.936, 1.716, 5.991], [2.14, 1.266, 10.811], [1.203, 10.442, 13.003], [5.612, 3.394, 6.584], [0.353, 2.418, 8.081], [10.269, 0.332, 6.587], [8.254, 7.881, 8.408], [9.355, 2.982, 10.252], [8.756, 3.938, 7.843], [3.432, 5.638, 8.291], [9.342, 2.672, 8.674], [3.258, 1.454, 13.218], [9.731, 6.039, 11.503], [5.15, 5.129, 10.406], [4.11, 8.851, 10.797], [4.287, 2.587, 10.206], [8.282, 3.096, 12.723], [3.282, 8.061, 9.68], [0.407, 1.832, 6.542], [3.043, 1.366, 8.26], [9.001, 9.326, 8.391], [4.945, 4.82, 6.161], [0.233, 7.231, 5.492], [4.658, 4.164, 17.764], [9.237, 6.753, 5.93], [4.337, 10.367, 10.189], [8.638, 3.799, 6.216], [2.546, 6.866, 8.916], [3.883, 5.871, 6.736], [1.753, 7.31, 6.018], [8.373, 6.995, 11.42], [5.097, 5.564, 14.559], [6.793, 3.146, 10.55], [9.83, 2.774, 5.715], [2.514, 5.866, 5.84], [5.71, 3.415, 8.188], [0.982, 8.025, 11.863], [0.841, 6.448, 11.511], [7.04, 8.724, 6.014], [3.333, 9.093, 12.206], [1.309, 5.522, 12.77], [8.46, 1.379, 8.196], [5.47, 3.62, 9.802], [6.262, 0.906, 13.58], [4.424, 7.41, 6.76], [5.594, 6.216, 11.563], [5.634, 8.903, 5.21], [1.86, 8.917, 12.903], [8.099, 2.488, 11.215], [9.16, 6.843, 7.553], [8.917, 5.226, 5.503], [3.467, 1.243, 9.838], [8.063, 7.329, 9.867], [3.354, 1.25, 6.692], [6.888, 8.104, 7.536], [1.518, 6.221, 10.039], [7.098, 3.296, 5.919], [4.581, 2.198, 6.18], [8.854, 0.055, 7.346], [8.314, 7.915, 15.685], [8.112, 0.904, 11.162], [1.863, 7.658, 7.637], [5.346, 7.812, 11.12], [0.824, 2.444, 13.039], [1.881, 1.365, 12.411], [8.114, 7.74, 5.268], [9.198, 1.504, 23.775], [3.299, 3.523, 16.377], [4.725, 2.292, 15.649], [6.389, 1.501, 23.825], [9.199, 5.006, 23.773], [8.445, 8.413, 20.132], [1.459, 3.252, 22.014], [3.955, 8.502, 23.776], [8.114, 10.095, 18.129], [2.747, 5.235, 20.007], [1.235, 8.811, 17.695], [10.494, 10.25, 23.402], [2.865, 7.423, 17.445], [3.964, 3.35, 19.644], [3.95, 1.508, 23.771], [5.386, 9.756, 18.298], [7.827, 1.503, 22.302], [2.657, 1.464, 20.088], [3.99, 6.752, 21.817], [4.464, 9.58, 15.506], [9.205, 8.504, 23.776], [9.462, 3.074, 15.303], [6.279, 4.5, 14.783], [3.946, 5.006, 23.777], [6.388, 5.002, 23.827], [3.984, 3.259, 21.816], [6.524, 5.006, 18.429], [5.244, 6.753, 23.402], [9.33, 6.609, 19.756], [2.578, 5.004, 22.3], [6.797, 1.18, 18.254], [1.574, 5.633, 18.361], [3.953, 10.328, 19.575], [6.71, 3.253, 22.013], [10.496, 6.753, 23.398], [2.366, 3.299, 18.35], [1.961, 1.93, 16.229], [7.866, 1.285, 20.086], [10.1, 1.947, 18.145], [9.236, 3.252, 21.819], [4.684, 8.21, 16.882], [1.468, 1.424, 18.199], [7.826, 5.003, 22.302], [4.57, 0.744, 14.512], [9.238, 10.251, 21.818], [1.14, 5.003, 23.824], [5.678, 6.914, 18.271], [9.177, 10.292, 19.741], [1.139, 1.502, 23.829], [6.396, 8.504, 23.828], [6.713, 10.252, 22.01], [5.239, 3.253, 23.4], [0.266, 10.125, 16.453], [7.352, 3.221, 17.877], [6.714, 6.754, 22.016], [5.246, 10.251, 23.4], [1.463, 10.253, 22.014], [3.989, 10.25, 21.819], [0.639, 7.384, 19.117], [9.239, 6.754, 21.816], [1.597, 4.847, 16.523], [2.582, 8.504, 22.302], [2.575, 1.503, 22.303], [5.366, 4.798, 20.055], [3.226, 8.518, 20.129], [1.465, 6.755, 22.008], [10.369, 4.916, 18.949], [10.49, 3.252, 23.402], [0.551, 10.144, 19.132], [7.831, 8.503, 22.303], [1.146, 8.501, 23.825], [7.861, 5.313, 19.983], [0.254, 7.235, 16.604], [4.338, 6.743, 19.82], [5.215, 6.879, 15.515], [8.539, 5.773, 17.236], [7.108, 1.035, 16.282], [1.95, 8.248, 14.336], [4.856, 5.989, 12.977], [9.983, 4.212, 13.329], [1.64, 6.251, 14.867], [9.0, 0.435, 14.296], [9.843, 5.81, 14.766], [3.582, 4.964, 14.939], [7.239, 2.592, 14.765], [8.6, 9.908, 16.107], [9.392, 3.718, 17.39], [2.752, 10.232, 17.919], [7.853, 10.211, 12.74], [7.172, 5.996, 11.846], [0.328, 1.296, 14.922], [5.089, 1.697, 19.273]]}, "structure_after_r2SCAN": {"cell_angstrom": [10.5, 10.5, 29.0], "elements": "Si O Si O O O O O O Si O O Si O O O Si O O O Si O O O Si O O O O O Si O Si Si Si Si Si Si O O O O O Si Si O O O Si O O Si O Si Si O O Si O Si O O O O Si O O O O O Si O O Hf O O O O O O O O Hf Hf O Hf O O Hf O O O O O O O O O Hf Hf Hf Hf Hf Hf Hf O Hf O O O O O Hf Hf Hf Hf O O O Hf O O O Hf O O O Hf O O O O O Hf Hf O O O O Hf O Hf O O O In O O O O O Tm Tm O O O Tm Tm In O Tm O Tm O", "tags": "00101001100001000111111100000101000011100011011011010110011001000110111021122122111211212121211222121211122111121121221122221122221212211212122111111111111111111111", "positions_angstrom": [[4.132, 8.754, 5.872], [2.688, 8.373, 5.171], [9.292, 6.448, 15.818], [7.721, 10.191, 6.234], [8.555, 8.119, 12.343], [3.812, 10.216, 6.48], [1.936, 1.716, 5.991], [2.176, 1.127, 10.72], [1.359, 10.335, 12.96], [5.612, 3.394, 6.584], [0.353, 2.418, 8.081], [10.269, 0.332, 6.587], [8.254, 7.881, 8.408], [9.347, 2.968, 10.258], [8.756, 3.938, 7.843], [3.432, 5.638, 8.291], [9.342, 2.672, 8.674], [3.384, 1.427, 13.062], [9.789, 5.941, 11.416], [5.18, 5.131, 10.271], [4.202, 8.819, 10.741], [4.3, 2.553, 10.205], [8.298, 2.899, 12.684], [3.302, 8.035, 9.688], [0.407, 1.832, 6.542], [3.043, 1.366, 8.26], [9.001, 9.326, 8.391], [4.945, 4.82, 6.161], [0.233, 7.231, 5.492], [4.803, 3.927, 17.48], [9.237, 6.753, 5.93], [4.429, 10.329, 10.123], [8.638, 3.799, 6.216], [2.546, 6.866, 8.916], [3.883, 5.871, 6.736], [1.753, 7.31, 6.018], [8.432, 6.885, 11.383], [5.158, 5.365, 14.333], [6.783, 3.133, 10.552], [9.83, 2.774, 5.715], [2.514, 5.866, 5.84], [5.71, 3.415, 8.188], [1.084, 7.933, 11.829], [0.892, 6.361, 11.462], [7.04, 8.724, 6.014], [3.466, 9.043, 12.177], [1.376, 5.397, 12.669], [8.46, 1.379, 8.196], [5.47, 3.594, 9.78], [6.329, 0.776, 13.401], [4.424, 7.41, 6.76], [5.654, 6.169, 11.436], [5.634, 8.903, 5.21], [1.991, 8.805, 12.859], [8.07, 2.399, 11.154], [9.16, 6.843, 7.553], [8.917, 5.226, 5.503], [3.525, 1.195, 9.802], [8.075, 7.331, 9.867], [3.354, 1.25, 6.692], [6.888, 8.104, 7.536], [1.523, 6.166, 9.98], [7.098, 3.296, 5.919], [4.581, 2.198, 6.18], [8.854, 0.055, 7.346], [8.214, 7.55, 15.44], [8.071, 0.828, 10.966], [1.863, 7.658, 7.637], [5.45, 7.786, 11.034], [0.901, 2.315, 12.9], [1.987, 1.262, 12.314], [8.114, 7.74, 5.268], [9.428, 1.178, 23.45], [3.445, 3.267, 16.116], [4.955, 2.07, 15.478], [6.619, 1.175, 23.5], [9.429, 4.68, 23.447], [8.652, 8.123, 19.825], [1.689, 2.926, 21.688], [4.184, 8.176, 23.451], [8.358, 9.747, 17.841], [2.986, 4.891, 19.752], [1.403, 8.502, 17.397], [10.723, 9.925, 23.076], [2.962, 7.083, 17.069], [4.189, 3.025, 19.338], [4.179, 1.183, 23.446], [5.634, 9.474, 18.051], [8.056, 1.177, 21.977], [2.863, 1.129, 19.773], [4.22, 6.426, 21.491], [4.667, 9.37, 15.272], [9.434, 8.178, 23.45], [9.574, 2.837, 15.16], [6.352, 4.33, 14.572], [4.176, 4.68, 23.451], [6.618, 4.676, 23.501], [4.214, 2.933, 21.491], [6.708, 4.71, 18.097], [5.473, 6.427, 23.077], [9.458, 6.312, 19.392], [2.807, 4.678, 21.975], [6.974, 0.78, 17.961], [1.763, 5.274, 18.182], [4.155, 10.022, 19.284], [6.939, 2.927, 21.687], [10.726, 6.427, 23.072], [2.558, 2.97, 18.072], [2.178, 1.637, 15.94], [8.069, 0.978, 19.767], [10.304, 1.613, 17.97], [9.465, 2.926, 21.493], [4.8, 7.975, 16.618], [1.672, 1.071, 17.887], [8.056, 4.677, 21.976], [4.656, 0.556, 14.312], [9.468, 9.925, 21.493], [1.369, 4.677, 23.498], [5.872, 6.623, 17.93], [9.419, 10.021, 19.429], [1.368, 1.176, 23.504], [6.625, 8.178, 23.502], [6.942, 9.926, 21.685], [5.468, 2.927, 23.074], [0.46, 9.95, 16.252], [7.488, 2.916, 17.426], [6.944, 6.428, 21.69], [5.476, 9.925, 23.075], [1.692, 9.927, 21.688], [4.218, 9.924, 21.494], [0.806, 7.021, 18.781], [9.468, 6.428, 21.49], [1.677, 4.576, 16.328], [2.811, 8.178, 21.977], [2.805, 1.177, 21.977], [5.593, 4.467, 19.75], [3.451, 8.178, 19.785], [1.695, 6.429, 21.683], [10.567, 4.553, 18.768], [10.719, 2.926, 23.077], [0.808, 9.797, 18.879], [8.06, 8.177, 21.978], [1.375, 8.175, 23.5], [8.046, 4.966, 19.68], [0.216, 7.177, 16.274], [4.586, 6.413, 19.511], [5.283, 6.682, 15.259], [8.714, 5.567, 17.138], [7.262, 0.602, 16.016], [2.097, 8.103, 14.272], [4.864, 5.87, 12.796], [10.046, 4.018, 13.152], [1.735, 6.08, 14.756], [9.13, 0.169, 14.057], [9.922, 5.539, 14.623], [3.659, 4.742, 14.721], [7.295, 2.385, 14.726], [8.787, 9.517, 15.813], [9.584, 3.404, 17.23], [2.991, 9.88, 17.606], [7.879, 10.071, 12.529], [7.217, 5.893, 11.76], [0.395, 1.102, 14.743], [5.29, 1.382, 18.971]]}, "notes_on_the_results": {"known_limit": "Where our DFT code holds a lanthanide's 4f shell in the core, it uses pslibrary's PAW files with an added f projector. That projector was set by agreement with VASP, so a repeat in VASP isn't wholly independent. "}, "run_times": ["melt and quench of 2 cells with the learned potential PET-MAD, 64 runs (164 atoms): 2,062 to 6,628 s each on 4 vCPUs (AMD EPYC, Intel Xeon).", "r²SCAN relaxation in our DFT code, 128 runs (164 atoms): 166 to 1,168 s each on 16 vCPUs (AMD EPYC, Intel Xeon).", "HSE06 single point in our DFT code, 4 runs (164 atoms): 522 to 1,091 s each on 16 vCPUs (AMD EPYC, Intel Xeon)."]}